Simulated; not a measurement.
{"step": "ZrI2* + H* → ZrI* + HI*", "face": "D0₂₃-ZrAl₃(110)", "about": "Part of a network of reactions for the thermal atomic layer deposition of ZrAl3 on itself. The slab was cut from the crystal at rev-vdW-DF2's lattice (a = 4.007, c = 17.296 Å), and is 8.6 Å thick, with its lowest 57% of atoms held and Al outermost. In rev-vdW-DF2 it had the lowest surface energy of 26 endings of 5 low-index faces that aren't polar, each in its smallest cell, at chemical potentials midway between those of the film's equilibria with its two neighbouring solids. In rev-vdW-DF2's tests of this slab with Cl, CO and an adatom, a finer k-mesh than the energies' moved an energy of adsorption by up to 0.03 eV (1.9%), a wider cell (where the site was the same) by 0.01 eV (0.7%), and more held layers by 0.05 eV (3.6%), where the percentages are of those energies' mean size. The film is taken to be this form of the crystal, though it may grow in another, or be amorphous.", "method": "Plane-wave PAW DFT in our DFT code. rev-vdW-DF2 made the structures and vibrations, from starts that learned potentials proposed, and r²SCAN+rVV10, optB88-vdW and RPBE are single points on those structures. optB88-vdW is close kin to rev-vdW-DF2, so their agreement shows little, and RPBE has no dispersion, so it binds large fragments too weakly. A star marks what is adsorbed. Each fragment is alone in its cell on a clean face, where a film that grows is crowded and rough. Energies are electronic, with no zero-point energy unless they say so. The slab is Al66Zr18, with its lowest 48 atoms held, in a cell of 1.47 nm² by 25 Å, with a dipole correction. Its k-mesh is 2×2 shifted for structures and 3×3 shifted for energies, which are extrapolated from a Gaussian smearing of 0.2 eV. Each energy had a search for lower electronic states. rev-vdW-DF2's also tested for a magnet, and the other methods have spin only where it found one. Wavenumbers are with the slab held still, so by the reduced mass the stretch of a bond to one of its atoms is too low, by up to about half where that atom is much the lighter. Reactants and products are each at their lowest found, and apart, from runs that aren't among those timed here. Atoms count as bonded within 1.22 times the sum of their covalent radii plus 0.1 Å, and hollows of different stacking aren't told apart.", "search": "The learned potential PET-MAD began 36 scans and 80 guesses with the bonds half made, and refined the lowest, which it also tried at 24 other places. Another learned potential climbed from 32 copies of the lowest tops. DFT tried 1 of the lowest paths, and a lower one may exist. Moves between sites and conformers are taken to be faster than the step. One calculator jumped between all these structures, which is the likely cause of any warning on its trajectory's energy.", "known_errors": ["Against 15 barriers of small molecules on Ru, Rh, Ir and NiAl, derived from measurements (three are those of functionals that match molecular beams, one of them RPBE), the mean absolute error was 0.41 eV (46% of the mean size) in rev-vdW-DF2, 0.50 (55%) in r²SCAN+rVV10, 0.35 (39%) in optB88-vdW and 0.16 (18%) in RPBE. On average rev-vdW-DF2 put the 7 from the gas 0.56 eV (77%) too low, the 5 splittings on the surface 0.29 eV (31%) too low and the 3 recombinations 0.28 eV (22%) too high. In rev-vdW-DF2, 29 differences between them of over 0.2 eV (0.87 on average) were 58% off, and 86% had the right sign. So rev-vdW-DF2 missed our pass mark (0.2 eV and 25%, with differences under 50% off and 85% right in sign). RPBE met it. Trends between faces are barely tested. No measured case had a halogen, a precursor or a large ligand, or was on Mo or a silicide.", "In all 26 whole reactions that were checked against tabulated enthalpies (of metal halides, carbonyls and RuO₄), all four methods put the way from the gaseous precursor to the film too far uphill, by a mean 1.6 to 1.9 eV a molecule (47% to 57% of the mean size). Their spread doesn't show this error, and how it's shared among the steps is unknown.", "A random 162 steps were searched again on PET-MAD alone, about three times as hard and from another seed. In rev-vdW-DF2 its top was over 0.1 eV lower (about 14% of a typical barrier) in 24, and that much higher in 11. Only 10 of the lower ones were converged saddles that lead to the products, and those were at most 0.5 eV lower.", "As a test of the program alone, VASP made r²SCAN+rVV10 single points on the same structures for 1099 steps of smaller fragments without spin. Its barriers differed from our DFT code's by a mean 0.004 eV (0.6% of their mean size), and by at most 0.03."], "outcome": "On the lowest proposed path DFT couldn't converge this step's saddle, so the barrier is only an estimate, which may be too high or too low. The top is no stationary point: DFT relaxed it with its reacting coordinates held where PET-MAD's path was highest, and with springs on any other bond within the adsorbate that was about to part. ", "reaction_energy_eV": {"rev-vdW-DF2": 1.98, "r²SCAN+rVV10": 2.16, "optB88-vdW": 1.99, "RPBE": 1.77, "range": "0.39 eV, 20% of their mean size (0.18 eV without RPBE)", "signs": "agree"}, "in_rev-vdW-DF2": {"apart": {"ZrI2*": "Zr to 5 Al; I to 1 Al (×2)", "H*": "H to 2 Al", "ZrI*": "Zr to 5 Al", "HI*": "no bond to the slab"}, "at_the_top": {"bonds_to_the_slab_Å": {"Zr1–Al(s)": [2.76, 2.85, 2.85, 2.89, 2.9], "I3–Al(s)": [3.05]}, "own_bonds_Å": {"Zr1–I2": 2.74, "I3–H4": 1.66}, "bader_charge_e": 0.36, "bader_charges_e": {"Zr1": 1.01, "I2": -0.57, "I3": -0.04, "H4": -0.04}, "work_function_eV": {"clean": 4.21, "with_it": 4.58}, "largest_move_of_a_slab_atom_Å": 0.41, "wavenumbers_cm-1": "219i 14 16 24 43 49 91 116 151 241 247 1779", "structure_Å": "Zr1 0.00 0.00 1.23; I2 0.12 -0.29 3.96; I3 -1.22 -4.46 2.79; H4 -0.55 -2.98 2.43; Al(s) -0.05 0.03 -1.52; Al(s) -2.57 0.51 0.11; Al(s) -0.58 2.55 0.10; Al(s) 0.49 -2.46 -0.19; Al(s) 2.49 -0.47 -0.19; Al(s) -1.51 -4.56 -0.25"}}, "notes": ["In rev-vdW-DF2, r²SCAN+rVV10, optB88-vdW the top lies below the reactants or the products, so the barrier is only the rise to the higher of those."], "run_times": ["a search for a fragment's poses with the learned potential PET-MAD (87 atoms): 542 s on 16 vCPUs (AMD EPYC).", "a search for a step's saddles with the learned potential PET-MAD (88 atoms): 4,282 s on 16 vCPUs (Intel Xeon).", "rev-vdW-DF2 search for a saddle and its ends in our DFT code, with the learned potential PET-MAD choosing the steps, 2 runs (88 atoms): 533 to 2,886 s each on 16 vCPUs (Intel Xeon).", "rev-vdW-DF2 relaxation of a slab in our DFT code (84 atoms): 34 s on 16 vCPUs (Intel Xeon).", "rev-vdW-DF2 single point on a slab in our DFT code, with a search for lower electronic states, 3 runs (84 to 88 atoms): 63 to 272 s each on 16 vCPUs (AMD EPYC, Intel Xeon).", "r²SCAN+rVV10 single point on a slab in our DFT code, with a search for lower electronic states, 2 runs (84 to 88 atoms): 99 to 393 s each on 16 vCPUs (AMD EPYC, Intel Xeon).", "optB88-vdW single point on a slab in our DFT code, with a search for lower electronic states, 2 runs (84 to 88 atoms): 45 to 56 s each on 16 vCPUs (AMD EPYC).", "RPBE single point on a slab in our DFT code, with a search for lower electronic states, 2 runs (84 to 88 atoms): 31 to 114 s each on 16 vCPUs (AMD EPYC, Intel Xeon).", "searches for saddles and their ends with a learned potential, and not DFT (88 atoms): 31 s on one shared H100.", "rev-vdW-DF2 force constants of an adsorbate by finite differences in our DFT code (88 atoms): 557 s on 16 vCPUs (Intel Xeon)."]}